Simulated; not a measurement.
{"formula": "Ca2Cu4GaSi3", "space_group": "P-4m2", "property": "Bader charges", "method": {"name": "r²SCAN, with Bader's analysis of the density", "program": "our DFT code", "known_error": "In our tests on over 100 crystals, our DFT code's and VASP's mean charges of an element differed by 0.01 e in the median, and by about 0.3 e at most, in perchlorates, where our DFT code's match a calculation with all the electrons."}, "notes": ["Sites are numbered by element in the order of the structure's list, and are given only where an element's atoms differ by 0.05 e or more.", "A Bader charge is not an oxidation state: in a salt it's usually smaller, and in an alloy it also counts how the atoms share the space.", "Our own script averages the atoms' charges, and gives any maximum of the density on a bond between two like atoms of a non-metal or metalloid to those atoms.", "Electrons between the atoms, as in an electride, count as an atom's unless the density has a maximum there."], "values": {"mean_charges_e": {"Ca": 1.39, "Cu": -0.45, "Ga": 0.06, "Si": -0.34}, "charges_of_unlike_sites_e": {"Cu1": -0.32, "Cu2": -0.32, "Cu3": -0.58, "Si1": -0.28, "Si2": -0.38}, "mean_basin_volumes_Å3": {"Ca": 13.0, "Cu": 15.8, "Ga": 16.5, "Si": 18.9}}, "structure": {"cell": {"a": 4.016, "c": 10.077}, "sites": [["Ca", "2g", 0, 0.5, 0.244], ["Cu", "1a", 0, 0, 0], ["Cu", "1b", 0.5, 0.5, 0], ["Cu", "2g", 0, 0.5, 0.6378], ["Ga", "1c", 0.5, 0.5, 0.5], ["Si", "1d", 0, 0, 0.5], ["Si", "2g", 0, 0.5, 0.872]], "relaxed_in": "r²SCAN", "starting_structure": "a calculated one from the Alexandria database"}, "ground_state": {"method": "r²SCAN", "program": "our DFT code", "energy_above_hull_meV_per_atom": 30, "magnetic_order": "none"}, "run_times": {"this_property": ["Our DFT code, r²SCAN single point with Bader charges (10 atoms, 576 k-points): 75 s on 4 vCPUs (Intel Xeon)."]}}